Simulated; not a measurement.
{"material": "amorphous SiO₂/largely crystalline HfO₂ with an oxide layer of 75% P and 25% Ti", "family": "dipole layers between amorphous silica and largely crystalline hafnia", "design": {"dopant": "P", "codopant": "Ti", "share": 25}, "added_cations_1e14_per_cm2": {"P": 5.44, "Ti": 1.81}, "method": "Learned potentials made this structure. NEP89 quenched the two films, and PET-MAD relaxed them, and then, with every mass set to 25 u, melted the middle of the stack at 5000 K, held it at 3200 K for 4.5 ps, cooled it to 1400 K in 9 ps and then to 100 K, and relaxed it. r²SCAN at 500 eV (PAW, Γ point, dipole correction) then relaxed it for up to 12 steps, towards 0.12 eV/Å. Atoms tagged 0 stayed where the potentials put them, and those tagged 2 moved as one body. The undoped stacks' and crystalline oxides' values were calculated beforehand in the DFT code, with the same PAW files. A threshold shift is the vacuum step of a blank, which is the same stack with a layer of HfO₂, less this stack's. Each film's order is measured by the strongest Bragg peak of its outermost 12 cations, which is 1 in a perfect crystal. With only that many atoms, even a glass has a sizeable peak by chance. They are mostly atoms that are held during the melt, so either film can be less ordered nearer the layer. A cell counts only if a chain of bonds to oxygen joins the silica to the hafnia. By our own rule, a bond is within 1.25 times the sum of two covalent radii, or 3.1 Å for Ag, Cd, Hg, Tl, Pb, Bi and Po. This test wasn't applied to the blank's cells, or to those of the check against measurements. In trials with P alone, no chain of bonds joined the silica to the hafnia in 3 of 16 cells. The shift of such a cell is that of two separate faces with the oxide between them, and not of a bonded gate stack.", "check_against_measurements": "This method missed its check: for six elements, differences between mean shifts were 0.32 V off, where 0.25 was allowed and predicting no change gives 0.44. That supports a large change's direction, and not its size. The other quantities are unchecked. No measured shift was compared for P. Measured with Ti alone, in other stacks: about +0.25 V for 1 nm of its oxide (Maeng et al., Applied Physics Letters 96, 082905, 2010).", "limits": "There is no silicon channel, gate metal or fixed charge, and the layer was put at the interface by hand. The potentials have no explicit long-range electrostatics. PET-MAD's energies favour large dipoles more than r²SCAN's do, so it probably exaggerates differences between layers. The slab's free faces can set its gap. The melt's height is fixed by an assumed volume for each oxide, which the added thickness mostly repeats.", "zero_of_the_shifts": "The blank only adds HfO₂ to HfO₂, which should shift nothing, yet its vacuum step lies 0.26 ± 0.05 V from that of the stack with no layer, for an unknown cause. So the zero of these shifts is unsure by about that much, and those from the blank were mostly more negative than the measured ones.", "threshold_shift_of_all_cells_V": {"mean": -0.419, "standard_error": 0.09, "cells": 112, "mean_from_the_stack_with_no_layer": -0.178}, "r2SCAN": {"vacuum_step_hafnia_less_silica_eV": -1.254, "slab_gap_eV": 2.479, "highest_filled_state_shares": {"Si": 0.0, "O": 0.95, "Hf": 0.05, "P": 0.0, "Ti": 0.0}, "lowest_empty_state_shares": {"Si": 0.0, "O": 0.2, "Hf": 0.0, "P": 0.02, "Ti": 0.78}, "threshold_shift_V": -0.768, "largest_force_left_eV_per_angstrom": 0.088, "dopants": {"P": {"effective_coordination_number": 3.85, "oxygen_bond_angstrom": 1.539, "share_of_its_oxygens_on_Si": 0.35, "share_of_its_oxygens_on_Hf": 0.35}, "Ti": {"effective_coordination_number": 3.85, "oxygen_bond_angstrom": 1.835, "share_of_its_oxygens_on_Si": 0.29, "share_of_its_oxygens_on_Hf": 0.14}}, "strongest_Bragg_peak_of_the_outermost": {"Hf": 1.0, "Si": 0.56}, "fewest_bonds_to_cut_to_part_the_films": 4, "Si_O_Si_bridges": 42, "oxygens_on_one_Si": 12, "O_O_bonds": 0}, "structure_from_the_learned_potentials": {"cell_angstrom": [10.5, 10.5, 30.0], "elements": "Si O Si O Si O Si Si O O O Si O Si O O O Si O O O O Si O Si O O O O Si O O O O O O Si Si Si Si Si O O O O O Si O O O O O O O O O Si O O O Si Si O O O Si O Si O O Si Si O O Hf Hf O O Hf O Hf O O O O Hf Hf O Hf O Hf O O Hf O O O O O Hf O Hf O O O O Hf O O O O Hf O O Hf O O Hf Hf O O Hf O Hf Hf O Hf O O O Hf O O O Hf O O O O O O Hf Hf O P O O O O O Ti P O O P O P O O P O Ti O O O P O O O O O", "tags": "010100001111110111111101100110010010111010000111100000100001010011010010121221122121122112221112211121211111221211112211122212121221221222121222111111111111111111111111111", "positions_angstrom": [[3.743, 9.258, 7.28], [5.408, 2.115, 11.052], [0.996, 9.025, 6.438], [3.218, 1.161, 10.227], [5.669, 6.847, 7.446], [3.729, 0.395, 7.493], [1.188, 6.043, 6.119], [9.689, 3.949, 5.887], [8.487, 8.499, 13.275], [10.101, 10.486, 13.266], [7.051, 3.803, 12.536], [8.72, 1.414, 9.385], [1.157, 7.298, 10.077], [0.785, 6.072, 11.046], [6.398, 7.084, 8.871], [7.332, 6.309, 12.83], [4.475, 1.74, 13.494], [6.474, 5.206, 11.99], [0.268, 4.859, 10.05], [9.377, 0.546, 10.649], [4.811, 5.235, 12.106], [2.93, 10.182, 12.542], [3.985, 4.706, 6.24], [9.43, 2.453, 12.557], [2.23, 0.377, 11.211], [5.349, 4.508, 5.314], [6.988, 3.467, 7.148], [8.266, 2.734, 10.286], [1.156, 1.411, 11.794], [10.188, 5.199, 8.553], [9.614, 4.097, 7.515], [10.153, 8.607, 15.22], [8.946, 6.193, 8.837], [3.477, 3.138, 6.478], [2.195, 5.562, 11.804], [4.702, 2.614, 8.56], [5.583, 1.236, 12.405], [8.569, 7.234, 12.269], [4.183, 2.445, 10.08], [4.295, 1.884, 7.176], [7.955, 2.636, 11.903], [2.595, 9.152, 6.13], [4.532, 5.652, 7.49], [8.241, 4.316, 5.182], [0.747, 9.041, 8.049], [3.388, 3.718, 10.705], [9.244, 9.538, 14.231], [8.129, 7.688, 10.777], [10.069, 6.507, 12.098], [8.18, 1.117, 6.144], [0.695, 7.567, 5.772], [9.844, 1.242, 8.153], [0.072, 10.287, 5.95], [0.232, 5.026, 5.301], [1.502, 9.74, 10.397], [2.716, 5.594, 5.715], [6.854, 4.629, 5.996], [5.634, 1.477, 6.363], [7.288, 1.22, 8.554], [7.2, 1.285, 12.464], [9.772, 1.103, 6.502], [10.103, 1.067, 12.051], [5.046, 8.304, 6.943], [3.22, 8.6, 8.673], [7.008, 5.296, 10.474], [7.644, 6.573, 9.696], [6.85, 6.189, 6.506], [1.705, 8.591, 9.291], [0.929, 5.877, 7.73], [10.278, 2.436, 5.703], [0.771, 3.055, 16.47], [7.044, 1.832, 7.058], [9.349, 6.683, 19.24], [3.155, 3.081, 22.805], [5.568, 1.173, 19.433], [1.906, 6.573, 24.392], [6.009, 4.827, 24.816], [9.91, 3.69, 15.64], [2.869, 10.24, 20.555], [0.76, 4.824, 24.818], [1.907, 3.075, 24.392], [9.56, 6.186, 15.666], [8.404, 3.074, 22.806], [6.792, 10.061, 19.172], [7.063, 8.37, 20.973], [9.818, 8.323, 23.288], [7.156, 3.076, 24.392], [4.282, 10.087, 19.027], [10.441, 4.945, 19.022], [0.762, 8.324, 24.812], [4.569, 8.327, 23.287], [5.684, 10.077, 23.002], [5.674, 3.093, 18.54], [6.222, 3.26, 16.518], [4.491, 1.14, 21.066], [0.762, 1.326, 24.815], [8.403, 6.578, 22.805], [9.537, 9.948, 19.175], [1.359, 6.208, 19.706], [5.648, 8.469, 19.476], [3.203, 4.829, 24.764], [8.096, 6.575, 20.727], [0.432, 6.572, 23.002], [7.097, 4.542, 20.569], [1.524, 9.849, 18.939], [1.827, 2.672, 15.263], [8.235, 10.078, 20.691], [1.82, 1.383, 20.406], [0.434, 3.076, 23.001], [3.153, 10.075, 22.804], [8.274, 8.053, 16.85], [9.819, 4.823, 23.289], [9.587, 4.872, 21.111], [3.344, 0.064, 15.789], [0.34, 1.061, 19.172], [4.34, 8.745, 14.042], [8.454, 1.329, 24.763], [1.905, 10.074, 24.389], [2.939, 6.748, 20.763], [9.604, 1.213, 21.15], [4.356, 8.27, 21.055], [9.819, 1.326, 23.288], [6.011, 1.325, 24.817], [7.155, 6.576, 24.391], [8.509, 3.024, 20.783], [3.204, 8.326, 24.762], [5.488, 4.925, 19.473], [3.203, 1.327, 24.757], [9.565, 8.326, 21.166], [8.45, 4.827, 24.76], [4.569, 4.827, 23.288], [9.882, 3.001, 19.337], [8.454, 8.326, 24.764], [8.403, 10.077, 22.806], [0.314, 8.264, 19.468], [5.683, 3.076, 23.003], [3.154, 6.576, 22.805], [6.012, 8.328, 24.814], [6.517, 6.61, 19.327], [0.43, 10.074, 23.002], [7.159, 1.528, 20.593], [4.571, 1.326, 23.286], [7.157, 10.076, 24.393], [5.682, 6.578, 23.0], [3.584, 5.256, 11.052], [5.366, 10.115, 12.231], [8.819, 4.756, 17.646], [5.124, 5.393, 17.212], [7.544, 4.556, 15.59], [0.486, 1.691, 17.265], [4.377, 9.12, 15.806], [9.626, 7.692, 16.414], [3.472, 7.248, 16.241], [1.804, 8.422, 20.927], [7.075, 0.698, 15.786], [4.41, 2.787, 16.053], [4.442, 6.779, 17.31], [3.814, 6.071, 9.881], [1.114, 4.254, 17.507], [4.155, 9.17, 12.545], [3.938, 6.756, 18.808], [3.397, 1.775, 15.015], [0.288, 7.643, 17.388], [5.988, 10.127, 15.779], [4.242, 5.086, 20.972], [8.95, 4.81, 16.137], [6.74, 1.948, 14.969], [4.018, 8.048, 11.636], [5.399, 8.028, 17.314], [7.129, 1.398, 17.185], [8.358, 0.031, 15.233]]}, "structure_after_r2SCAN": {"cell_angstrom": [10.5, 10.5, 30.0], "elements": "Si O Si O Si O Si Si O O O Si O Si O O O Si O O O O Si O Si O O O O Si O O O O O O Si Si Si Si Si O O O O O Si O O O O O O O O O Si O O O Si Si O O O Si O Si O O Si Si O O Hf Hf O O Hf O Hf O O O O Hf Hf O Hf O Hf O O Hf O O O O O Hf O Hf O O O O Hf O O O O Hf O O Hf O O Hf Hf O O Hf O Hf Hf O Hf O O O Hf O O O Hf O O O O O O Hf Hf O P O O O O O Ti P O O P O P O O P O Ti O O O P O O O O O", "tags": "010100001111110111111101100110010010111010000111100000100001010011010010121221122121122112221112211121211111221211112211122212121221221222121222111111111111111111111111111", "positions_angstrom": [[3.743, 9.258, 7.28], [5.532, 2.032, 10.99], [0.996, 9.025, 6.438], [3.343, 1.058, 10.18], [5.669, 6.847, 7.446], [3.729, 0.395, 7.493], [1.188, 6.043, 6.119], [9.689, 3.949, 5.887], [8.774, 8.278, 13.432], [10.35, 10.271, 12.955], [7.156, 3.696, 12.517], [8.735, 1.409, 9.357], [1.205, 7.245, 10.067], [0.867, 5.994, 11.023], [6.398, 7.084, 8.871], [7.419, 6.194, 12.871], [4.978, 1.497, 13.519], [6.554, 5.111, 12.004], [0.312, 4.812, 10.016], [9.437, 0.506, 10.551], [4.892, 5.138, 12.15], [3.088, 10.207, 12.519], [3.985, 4.706, 6.24], [9.566, 2.338, 12.523], [2.336, 0.336, 11.186], [5.349, 4.508, 5.314], [6.988, 3.467, 7.148], [8.366, 2.738, 10.266], [1.273, 1.434, 11.656], [10.188, 5.199, 8.553], [9.614, 4.097, 7.515], [10.931, 8.574, 14.923], [8.946, 6.193, 8.837], [3.477, 3.138, 6.478], [2.262, 5.473, 11.79], [4.702, 2.614, 8.56], [5.811, 1.027, 12.221], [8.676, 7.105, 12.316], [4.261, 2.372, 10.084], [4.295, 1.884, 7.176], [8.097, 2.554, 11.881], [2.595, 9.152, 6.13], [4.532, 5.652, 7.49], [8.241, 4.316, 5.182], [0.747, 9.041, 8.049], [3.474, 3.608, 10.783], [9.752, 9.358, 14.115], [8.158, 7.616, 10.857], [10.153, 6.379, 12.081], [8.18, 1.117, 6.144], [0.695, 7.567, 5.772], [9.844, 1.242, 8.153], [0.072, 10.287, 5.95], [0.232, 5.026, 5.301], [1.556, 9.685, 10.434], [2.716, 5.594, 5.715], [6.854, 4.629, 5.996], [5.634, 1.477, 6.363], [7.288, 1.22, 8.554], [7.404, 1.115, 12.29], [9.772, 1.103, 6.502], [10.243, 0.995, 11.906], [5.046, 8.304, 6.943], [3.22, 8.6, 8.673], [7.034, 5.264, 10.479], [7.644, 6.563, 9.714], [6.85, 6.189, 6.506], [1.709, 8.566, 9.292], [0.929, 5.877, 7.73], [10.278, 2.436, 5.703], [1.931, 3.234, 16.262], [7.044, 1.832, 7.058], [10.8, 6.816, 19.02], [4.646, 3.188, 22.584], [7.02, 1.245, 19.166], [3.397, 6.68, 24.17], [7.5, 4.935, 24.594], [10.946, 3.703, 15.61], [4.36, 10.327, 20.351], [2.25, 4.931, 24.597], [3.397, 3.182, 24.17], [10.659, 6.203, 15.652], [9.895, 3.182, 22.585], [8.256, 10.139, 18.964], [8.516, 8.462, 20.736], [11.309, 8.43, 23.066], [8.647, 3.183, 24.171], [5.73, 10.156, 18.787], [11.865, 5.088, 18.83], [2.252, 8.431, 24.591], [6.059, 8.434, 23.066], [7.174, 10.184, 22.781], [6.984, 3.231, 18.358], [7.117, 3.357, 16.33], [5.989, 1.191, 20.843], [2.252, 1.433, 24.593], [9.894, 6.686, 22.584], [10.997, 10.083, 18.96], [2.823, 6.336, 19.435], [7.103, 8.55, 19.209], [4.693, 4.936, 24.542], [9.54, 6.688, 20.509], [1.923, 6.679, 22.781], [8.55, 4.664, 20.397], [2.993, 9.956, 18.723], [2.804, 2.881, 14.921], [9.691, 10.184, 20.467], [3.317, 1.476, 20.225], [1.925, 3.183, 22.78], [4.643, 10.182, 22.583], [9.403, 8.075, 16.866], [11.31, 4.931, 23.067], [11.051, 4.999, 20.887], [4.075, 0.006, 15.955], [1.828, 1.181, 19.006], [4.654, 8.823, 13.946], [9.944, 1.436, 24.542], [3.396, 10.181, 24.168], [4.375, 6.868, 20.57], [11.075, 1.325, 20.932], [5.825, 8.369, 20.82], [11.31, 1.433, 23.067], [7.501, 1.433, 24.596], [8.645, 6.684, 24.169], [9.983, 3.139, 20.566], [4.694, 8.433, 24.541], [6.94, 5.04, 19.311], [4.694, 1.435, 24.536], [11.034, 8.445, 20.934], [9.941, 4.934, 24.539], [6.059, 4.934, 23.067], [11.415, 3.116, 19.164], [9.945, 8.433, 24.542], [9.894, 10.184, 22.585], [1.757, 8.396, 19.224], [7.173, 3.183, 22.782], [4.644, 6.683, 22.584], [7.502, 8.436, 24.593], [7.974, 6.702, 19.07], [1.921, 10.182, 22.781], [8.654, 1.669, 20.257], [6.062, 1.433, 23.065], [8.648, 10.183, 24.172], [7.173, 6.685, 22.779], [3.668, 5.151, 11.086], [5.458, 9.96, 11.902], [10.029, 4.795, 17.672], [6.319, 5.451, 16.948], [8.636, 4.603, 15.628], [1.988, 1.85, 17.09], [5.117, 9.14, 15.678], [10.708, 7.757, 16.282], [4.511, 7.258, 16.25], [3.253, 8.527, 20.711], [7.78, 0.716, 15.526], [5.296, 2.774, 16.025], [5.681, 6.844, 17.13], [3.925, 5.944, 9.905], [2.35, 4.488, 17.182], [4.25, 9.121, 12.472], [5.392, 6.824, 18.678], [4.172, 1.725, 15.12], [1.496, 7.902, 17.067], [6.626, 10.256, 15.274], [5.716, 5.204, 20.805], [10.041, 4.844, 16.164], [7.698, 2.047, 14.78], [3.919, 7.938, 11.702], [6.586, 8.103, 16.997], [7.739, 1.304, 16.968], [9.058, -0.075, 15.182]]}, "notes_on_the_results": {"note": "This is one small cell. Its step scatters from cell to cell by 0.6 to 1.2 V, depending on the layer, so only the mean of many is a prediction. A state's shares are as the DFT code divides it among the atoms, and another division would give other shares. In 32 of the 112 cells in the mean, cutting 3 bonds or fewer would part the two films. The other 80 have a mean shift of −0.44 ± 0.11 V."}, "run_times": ["melt and quench of 2 cells with the learned potential PET-MAD, 64 runs (171 atoms): 2,286 to 6,537 s each on 4 vCPUs (AMD EPYC, Intel Xeon).", "r²SCAN relaxation, 127 runs (171 atoms): 95 to 1,172 s each on 16 vCPUs (AMD EPYC, Intel Xeon).", "HSE06 single point, 3 runs (171 atoms): 509 to 821 s each on 16 vCPUs (AMD EPYC, Intel Xeon)."]}